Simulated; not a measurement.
{"formula": "MnC4N6", "space_group": "Pnnm", "property": "magnetic ordering temperature, exchange couplings and magnons", "method": {"name": "r²SCAN fit to collinear orders' energies, with a classical Monte Carlo", "program": "The DFT code and UppASD 6.0.2", "known_error": "On insulators in our tests, it came within a quarter of the measured ordering temperature for 8 of 17, and was mostly too high."}, "notes": ["The couplings are from the energies of collinear orders, with the relaxed crystal held. 14 runs were made, in cells of up to 44 atoms. The k-meshes have 16 to 36 points.", "The magnons are from linear spin-wave theory without anisotropy.", "The Curie–Weiss temperature is much rougher than an ordering temperature, and can have the wrong sign where couplings compete.", "A coupling's neighbours are the number of such pairs that an atom of its first site has, on average.", "With the same couplings, quantum spins S would have mean-field and Curie–Weiss temperatures (S + 1)/S times as large as these classical ones.", "For Cr, Mn, Fe and Ni, r²SCAN's couplings are about 1.2 to 2.2 times too strong (judging by Alaei et al., arXiv:2504.15764). Classical spins order too low, which partly hides that in the temperature.", "The remaining notes are on the crystal's structure and ground state.", "r²SCAN can choose the wrong magnetic order, or give one to a crystal that really has none."], "caution": "The crystal's structure or ground state is in some doubt; see the notes after the results.", "structure": {"cell": {"a": 6.195, "b": 7.284, "c": 7.545}, "sites": [["Mn", "2a", 0, 0, 0], ["C", "8h", 0.2459, 0.3488, 0.1503], ["N", "4g", 0.1812, 0.2807, 0], ["N", "8h", 0.2072, 0.899, 0.2084]], "relaxed_in": "r²SCAN", "starting_structure": "a measured one from the Crystallography Open Database"}, "values": {"neel_temperature_K": 32, "mean_field_temperature_K": 44, "curie_weiss_temperature_K": -59, "model_keeps_the_order": true, "magnon_bandwidth_meV": 5.3, "fastest_magnon_speed_km_per_s": 3.0, "slowest_magnon_speed_km_per_s": 1.9, "mean_spins_with_what_they_induce_μB": {"Mn": 5.0}, "chief_couplings": [{"pair": "Mn–Mn", "distance_Å": 6.09, "neighbours": 8, "spins": "opposed", "J_meV": -1.67}, {"pair": "Mn–Mn", "distance_Å": 7.54, "neighbours": 2, "spins": "parallel", "J_meV": -1.0}]}, "ground_state": {"method": "r²SCAN", "program": "dft", "energy_above_hull_meV_per_atom": 301, "magnetic_order": "antiferromagnetic"}, "notes_on_the_results": {"notes": ["They are fitted to E = −Σ J e·e over pairs of unit vectors, so a positive J favours parallel spins. There are 4 couplings, out to 7.5 Å, which take in those of longer bonds. Of the couplings, 2 are too small to tell from none, and taken as none. The fit misses the energies by 0.04 meV per spin, where those energies span 13 meV per spin.", "All of one atom's couplings add up to: Mn +11.3 meV. In such a sum each counts as positive where it favours this order. In the model, parallel spins lie 13 meV per spin above this order, with the structure held.", "In the model this order is stable against every small turn, so no spiral, canting or other order lies lower.", "The remaining notes are on the crystal's structure and ground state.", "Without a U, the gap in r²SCAN of a compound with moments on an open d shell can be several times too narrow."]}, "run_times": {"this_property": ["r²SCAN single point, 13 runs (spin-polarised): from 7 s (22 atoms, 36 k-points) to 14 s (44 atoms, 16 k-points) on 16 vCPUs (AMD EPYC), summing to 2.3 min.", "r²SCAN single point (22 atoms, 36 k-points, spin-polarised): 15 s on 4 vCPUs (AMD EPYC).", "UppASD, classical Heisenberg Monte Carlo temperature scan with the model's ground state and spin waves (2 spins and 10 couplings per cell, supercells of some thousands of spins): 19 s on 16 vCPUs (AMD EPYC).", "Together these used 43 vCPU-minutes."]}}